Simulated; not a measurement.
{"formula": "Sr2MgCu3Sb4", "space_group": "P-4m2", "property": "Bader charges", "method": {"name": "r²SCAN, with Bader's analysis of the density", "program": "our DFT code", "known_error": "In our tests on over 100 crystals, our DFT code's and VASP's mean charges of an element differed by 0.01 e in the median, and by about 0.3 e at most, in perchlorates, where our DFT code's match a calculation with all the electrons."}, "notes": ["Sites are numbered by element in the order of the structure's list, and are given only where an element's atoms differ by 0.05 e or more.", "A Bader charge is not an oxidation state: in a salt it's usually smaller, and in an alloy it also counts how the atoms share the space.", "Our own script averages the atoms' charges, and gives any maximum of the density on a bond between two like atoms of a non-metal or metalloid to those atoms.", "Electrons between the atoms, as in an electride, count as an atom's unless the density has a maximum there.", "The values leave out spin–orbit coupling."], "values": {"mean_charges_e": {"Sr": 1.43, "Mg": 1.57, "Cu": -0.14, "Sb": -1.0}, "charges_of_unlike_sites_e": {"Cu1": -0.1, "Cu2": -0.16, "Sb1": -0.47, "Sb2": -0.47, "Sb3": -1.54}, "mean_basin_volumes_Å3": {"Sr": 20.1, "Mg": 6.9, "Cu": 17.5, "Sb": 34.6}}, "structure": {"cell": {"a": 4.626, "c": 11.117}, "sites": [["Sr", "2g", 0, 0.5, 0.2607], ["Mg", "1a", 0, 0, 0], ["Cu", "1b", 0.5, 0.5, 0], ["Cu", "2g", 0, 0.5, 0.6241], ["Sb", "1c", 0.5, 0.5, 0.5], ["Sb", "1d", 0, 0, 0.5], ["Sb", "2g", 0, 0.5, 0.8568]], "relaxed_in": "r²SCAN", "starting_structure": "a calculated one from the Alexandria database"}, "ground_state": {"method": "r²SCAN", "program": "our DFT code", "energy_above_hull_meV_per_atom": 36, "magnetic_order": "none"}, "run_times": {"this_property": ["Our DFT code, r²SCAN single point with Bader charges (10 atoms, 384 k-points): 71 s on 4 vCPUs (Intel Xeon)."]}}